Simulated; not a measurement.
{"formula": "La4CoTe2", "space_group": "I4/mmm", "property": "magnetic ground state among collinear orders", "method": {"name": "r²SCAN+rVV10", "program": "dft", "known_error": "On metals of V to Ni other than oxides and halides in our tests, it told rightly whether a magnet has a net moment or is an antiferromagnet in 82 of 96, made strong magnets' net moments 14% too large on average, and gave moments to 13 of 22 that have no magnetic order. Its competing phases and elements may have used any of our builds. Put on one zero, their energies agreed within 0.13 meV per atom in nine of ten, but about one magnetic run in fifty ended in another state."}, "notes": ["The values leave out spin–orbit coupling."], "values": {"magnetic_order": "none", "kind_of_order_is_decided_in_this_method": true, "net_moment_μB_per_formula_unit": 0.0}, "structure": {"cell": {"a": 4.86, "c": 17.942}, "sites": [["La", "4c", 0, 0.5, 0], ["La", "4e", 0, 0, 0.1726], ["Co", "2a", 0, 0, 0], ["Te", "4e", 0, 0, 0.3594]], "relaxed_in": "r²SCAN+rVV10", "starting_structure": "a calculated one from the Alexandria database"}, "ground_state": {"method": "r²SCAN+rVV10", "program": "dft", "energy_above_hull_meV_per_atom": 86}, "notes_on_the_results": {"notes": ["No lower state came from starting with parallel or opposed spins."]}}